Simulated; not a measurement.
{"formula": "CuTiF6", "space_group": "C2/c", "property": "band gap", "method": {"name": "HSE06, without phonons or spin–orbit coupling", "program": "dft", "known_error": "In our tests on 44 magnetic insulators of 3d metals, HSE06 missed the measured gap, mostly an edge of absorption, by 0.7 eV on average, and was usually too wide."}, "notes": ["HSE06's band edges were sought on its k-mesh, at points where the ground state's bands lie at or near their edges, and where its own levels pointed to a narrower gap. So a place that symmetry doesn't fix is usually taken from those bands, and is only rough.", "Excitations within a partly filled d shell can absorb light far below this gap.", "Coordinates of k are in the reciprocal axes of the conventional cell.", "The remaining notes are on the crystal's structure and ground state.", "r²SCAN can choose the wrong magnetic order, or give one to a crystal that really has none."], "caution": "The crystal's structure or ground state is in some doubt; see the notes after the results.", "values": {"band_gap_eV": 4.6, "gap_type": "indirect", "valence_top_at": "zone-boundary point k = (0.5, 0.5, 0)", "conduction_bottom_at": "zone-boundary point k = (0, 0, 0.5)", "least_direct_gap_eV": 4.69, "least_direct_gap_at": "near k = (0.35, 0, 0.38)", "sizes_of_the_largest_moments_within_atomic_spheres_μB": {"Cu": 0.85}}, "structure": {"cell": {"a": 4.962, "b": 8.457, "c": 9.263, "beta": 94.75}, "sites": [["Cu", "4e", 0, 0.3263, 0.25], ["Ti", "4a", 0, 0, 0], ["F", "8f", 0.1273, 0.1626, 0.3814], ["F", "8f", 0.1573, 0.1466, 0.8879], ["F", "8f", 0.1767, 0.484, 0.3759]], "relaxed_in": "r²SCAN", "starting_structure": "a calculated one from the Alexandria database"}, "ground_state": {"method": "r²SCAN", "program": "dft", "energy_above_hull_meV_per_atom": 10, "band_gap_eV": 1.22, "magnetic_order": "antiferromagnetic", "kind_of_order_is_decided_in_this_method": false}, "notes_on_the_results": {"notes": ["The remaining notes are on the crystal's structure and ground state.", "The crystal's relaxation began in space group P-31c with 16 atoms in the primitive cell, and didn't keep that symmetry.", "The crystal lies 10 meV per atom above another structure of this formula, one from the Materials Project in space group P-1.", "Against the structure on which the magnetic orders were first compared, the lowest one's relaxation strains the crystal by up to 5.2% and shifts atoms by up to 0.11 Å."]}, "run_times": {"this_property": ["HSE06 single point with band energies (16 atoms, 45 k-points, bands at 6 k-points, spin-polarised): 61 s on 16 vCPUs (AMD EPYC)."]}}